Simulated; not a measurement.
{"formula": "SiO2", "space_group": "P4_32_12", "property": "pair of antisites", "of": {"defect": "O and Si on each other's sites", "charge": 0}, "method": {"name": "r²SCAN supercell, relaxed in a fixed cell", "program": "dft", "known_error": "It wasn't checked against measurement; in seven tests a larger cell changed it by up to 0.34 eV, and may change it by more where the two atoms aren't neighbours or leave their sites."}, "notes": ["Only the neutral defect was calculated, though in a crystal with a gap a charged one may cost less.", "An element's sites are numbered in the order in which the structure lists them.", "The remaining notes are on the crystal's structure and ground state.", "A real form can lie above another if it is made at high pressure or temperature. DFT can also misrank two forms, as r²SCAN puts rutile above anatase, and hcp Co above bcc.", "The gap in r²SCAN is typically 20 to 30% too narrow, by our tests."], "caution": "The crystal's structure or ground state is in some doubt; see the notes after the results.", "structure": {"cell": {"a": 7.527, "c": 8.645}, "sites": [["Si", "4a", 0.085, 0.085, 0], ["Si", "8b", 0.1194, 0.6749, 0.999], ["O", "8b", 0.0576, 0.3753, 0.404], ["O", "8b", 0.1191, 0.8836, 0.4521], ["O", "8b", 0.1359, 0.2057, 0.1469]], "relaxed_in": "r²SCAN", "starting_structure": "a measured one from the Crystallography Open Database"}, "values": {"energy_to_exchange_two_nearby_atoms_eV": null}, "ground_state": {"method": "r²SCAN", "program": "dft", "energy_above_hull_meV_per_atom": 11, "magnetic_order": "none"}, "notes_on_the_results": {"notes": ["Its energy isn't settled. It moves atoms over 5.0 Å away by up to 0.6 Å, so the whole supercell is changing its structure. A pair that lies 2.60 eV above the cheapest fails a check. In a supercell of 72 atoms that repeats every 10.6 Å, the calculation gave 14.07 eV for the exchange of O2–Si2 (4.22 Å). A lone swap's energy in this crystal may be very different, so nothing here counts as a value. A learned potential (PET-OMat) finds the crystal itself ready to distort, which may be its own error, so DFT started from the undistorted crystal. Other minima weren't looked for, and one may be lower.", "The remaining notes are on the crystal's structure and ground state.", "The crystal lies 11 meV per atom above another structure of this formula, a measured one (COD 9005017) in space group P3_221."]}, "run_times": {"this_property": ["The learned potential PET-OMat, relaxations of a supercell with an antisite pair, 2 runs (72 atoms): 2.8 min (9 defect positions) and 4.5 min (21 defect positions) on 16 vCPUs (AMD EPYC).", "r²SCAN relaxation in a fixed cell, 32 runs (72 atoms, 2×2×2 k-mesh): from 73 s (7 steps) to 28 min (36 steps) on 16 vCPUs, summing to 6.2 h.", "r²SCAN single point, 64 runs (72 atoms): from 14 s (16 k-points) to 3.2 min (2×2×2 k-mesh, spin-polarised) on 16 vCPUs, summing to 91 min.", "r²SCAN single point, 2 runs (36 atoms): 13 s (32 k-points) and 15 s (16 k-points) on 4 vCPUs (Intel Xeon 6975P-C).", "Together these used 125 vCPU-hours.", "Its runs, timed or not, include those on the perfect crystal."]}}